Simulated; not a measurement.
{"formula": "RbLiScF5", "space_group": "C2/c", "property": "refractive index and optical absorption", "method": {"name": "r²SCAN by independent particles, moved to HSE06's gap, without excitons, local fields, phonons or spin–orbit coupling", "program": "dft", "known_error": "In our tests on 54 crystals with direct gaps over 1.2 eV, it missed the refractive index measured below the gap by 3% on average, while Abbe numbers were about a quarter too high, and absorption near the edge was often only half the measured."}, "notes": ["The onsets rest on HSE06's gap, which is too narrow in such halides, and leave out excitons, which lower a real edge and so take back part of that error. In our tests on five, that gap lay from 1.5 eV under the measured edge of absorption to 0.3 above it.", "The remaining notes are on the crystal's structure and ground state.", "The gap of a halide in r²SCAN is typically 25 to 35% too narrow, by our tests."], "structure": {"cell": {"a": 7.265, "b": 9.738, "c": 7.812, "beta": 113.94}, "sites": [["Rb", "4e", 0, 0.3359, 0.25], ["Li", "4e", 0, 0.6908, 0.25], ["Sc", "4a", 0, 0, 0], ["F", "4e", 0, 0.0562, 0.25], ["F", "8f", 0.0855, 0.1911, 0.6007], ["F", "8f", 0.2135, 0.431, 0.9026]], "relaxed_in": "r²SCAN", "starting_structure": "a calculated one from the Alexandria database"}, "values": {"refractive_index_at_long_wavelengths": 1.41, "electronic_permittivity": 1.99, "refractive_index_at_589_nm": 1.42, "refractive_index_at_589_nm_by_polarisation": {"at 12° from c": 1.4, "at 36° from a": 1.42, "along b": 1.43}, "birefringence_at_long_wavelengths": 0.022, "birefringence_at_589_nm": 0.023, "abbe_number": 91, "onset_of_direct_absorption_at_1_per_μm_eV": 9.2, "onset_above_band_gap_eV": 0.1, "onset_of_direct_absorption_at_10_per_μm_eV": 9.37, "direct_absorption_at_589_nm_per_μm": 0, "efficiency_of_an_ideal_solar_cell_0.5_μm_thick_by_direct_absorption_percent": 0.0}, "ground_state": {"method": "r²SCAN", "program": "dft", "energy_above_hull_meV_per_atom": 28, "magnetic_order": "none"}, "notes_on_the_results": {"notes": ["Every transition is moved up by 1.80 eV, which makes the least direct gap 9.10 eV, as in HSE06. That is also its band gap.", "The transition across r²SCAN's least direct gap, at Γ, is forbidden or nearly so: its Kane energy 2|p|²/m is under 0.01 eV. The first transition at that point whose mean Kane energy is 1 eV or more lies 0.63 eV higher.", "Some polarisation reaches 1 per μm at 9.15 eV, and at 9.34 eV all of them do, a spread of 0.19 eV. The first polarisation lies nearly perpendicular to the bc plane and the last at 13° from c, 81° apart. In between, the strongest absorption falls back to 1.9 per μm, at 9.26 eV.", "Up to 16 eV, the mean ε₂, smoothed by 0.1 eV, has peaks of 1.9 at 9.8 eV, 2.4 at 12.7 eV and 1.2 at 14.3 eV."]}, "run_times": {"this_property": ["HSE06 single point with band energies (16 atoms, 3×3×3 k-mesh, bands at 10 k-points): 26 s on 16 vCPUs (Intel Xeon).", "r²SCAN single point with independent-particle optics (16 atoms, 84 k-points, 128 bands, k·p interpolation between the k-points): 67 s on 4 vCPUs (Intel Xeon).", "r²SCAN single point with independent-particle optics (16 atoms, 84 k-points, 1 k-point for the optics, 49 empty bands): 21 s on 4 vCPUs (Intel Xeon).", "Together these used 13 vCPU-minutes."]}}